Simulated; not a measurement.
{"formula": "ZrTi2Zn9", "space_group": "R-3m", "property": "altermagnetism and spin splitting", "method": {"name": "r²SCAN", "program": "dft", "known_error": "Its classing of a given order agreed with a second analysis for all 137 antiferromagnets in our tests, so it is as sure as the calculated order and structure."}, "notes": ["The remaining notes are on the crystal's structure and ground state.", "r²SCAN can give a metal moments that are too large, or that the real one lacks, and can choose the wrong order."], "structure": {"cell": {"a": 5.056, "c": 24.423}, "sites": [["Zr", "3a", 0, 0, 0], ["Ti", "6c", 0, 0, 0.1449], ["Zn", "3b", 0, 0, 0.5], ["Zn", "6c", 0, 0, 0.3346], ["Zn", "18h", 0.1634, 0.8366, 0.2479]], "relaxed_in": "r²SCAN", "starting_structure": "a calculated one from the Alexandria database"}, "values": {"is_altermagnet": false, "largest_spin_moment_within_a_sphere_μB": 0.99}, "ground_state": {"method": "r²SCAN", "program": "dft", "energy_above_hull_meV_per_atom": 27, "magnetic_order": "antiferromagnetic"}, "notes_on_the_results": {"notes": ["In the calculated order, spins are parallel out to 5.93 Å, and opposed in all of the Ti–Ti pairs at 7.08 Å and in none at 7.79 Å. The real crystal's pattern can be another.", "It isn't an altermagnet, since a translation takes one spin's atoms to the other's, which makes the two spins' bands the same at every k-point. None of the orders that were searched is one."]}}